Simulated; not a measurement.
{"formula": "Cs2AgSbCl6", "space_group": "Fm-3m", "property": "the band gap in LAK, TASK, mTASK or HLE17, semilocal stand-ins for a hybrid", "method": {"name": "a meta-GGA made for gaps, starting from the crystal as relaxed in r²SCAN+rVV10", "program": "VASP 6.6.1", "settings": {"functional": "HLE17"}, "run_in": "HLE17", "in_general": "Each meta-GGA is self-consistent on the ground state's structure and magnetic order, without spin–orbit coupling. Against measured gaps, our mean signed errors for s–p semiconductors and for insulators over 4.5 eV were: TASK +0.1 and −0.5 eV, mTASK +0.4 and +0.5, LAK −0.2 and −2.4, HLE17 −0.3 and −1.7, and r²SCAN −0.6 and −2.5. All were low for oxides with empty d shells, and TASK averaged −0.7 in oxides and fluorides. VASP gives the levels, and our own scripts find the band edges. Any check in GPAW calls Libxc through a wrapper of our own for LAK and HLE17, and makes some of its PAW files afresh.", "caveats": ["HLE17's authors scaled its exchange and correlation empirically, partly to match semiconductors' measured band gaps, and this crystal may have been among those used."]}, "structure": {"cell": {"a": 10.616}, "sites": [["Cs", "8c", 0.25, 0.25, 0.25], ["Ag", "4a", 0, 0, 0], ["Sb", "4b", 0.5, 0.5, 0.5], ["Cl", "24e", 0.2512, 0, 0]], "relaxed_in": "r²SCAN+rVV10", "starting_structure": "a measured one from the Crystallography Open Database"}, "values": {"band_gap_in_HLE17_in_eV": 2.18, "excess_of_the_least_direct_gap_over_the_band_gap_in_HLE17_in_eV": 0.89}, "notes_on_the_results": {"notes": ["Band gap in HLE17, by VASP, on the structure that r²SCAN+rVV10 gave: 2.18 eV, indirect, from X to L. The least direct gap is 3.08 eV, at a point near k = (0.78, 0.44, 0.22). Here k is in the reciprocal axes of the conventional cell.", "Band gap in r²SCAN+rVV10 itself, by our DFT code in the ground state: 1.56 eV, indirect, from X to L."]}, "run_times": {"this_calculation": ["VASP, HLE17 ground state and band-edge search (10 atoms, 3×3×3 k-mesh): 2.5 min on 16 vCPUs (AMD EPYC)."]}}